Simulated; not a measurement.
{"formula": "MgZnSe2", "space_group": "Pmn2_1", "property": "second-order optical susceptibility", "method": {"name": "r²SCAN perturbation theory to third order, for the electrons at low frequency with the ions held, on the structure from r²SCAN+rVV10", "program": "The DFT code, with our own scripts for the figures over directions", "known_error": "In our tests on 17 crystals with gaps over 1.5 eV in r²SCAN, a main entry was typically 15% from the one measured with infrared light and at worst 3 times it, in NaNO₂, and small entries were far rougher."}, "notes": ["The response has local fields but no excitons, and keeps r²SCAN's own gap, which is about 2.5 eV on its k-mesh, though a mesh can miss the band edges.", "d is half of χ⁽²⁾, in Voigt's notation with x, y and z along a, b and c. Symmetry, and Kleinman's at low frequency, gives the entries that aren't listed, and all change sign in the inverted crystal.", "A powder's d is Kurtz and Perry's root mean square over orientations, which ignores phase matching. The largest d is a size, without its sign.", "Miller's ratio is the powder's d over the cube of the mean linear susceptibility.", "A direction in square brackets is a lattice vector's.", "The remaining notes are on the crystal's structure and ground state.", "The gap in r²SCAN+rVV10 is typically 20 to 30% too narrow, by our tests."], "structure": {"cell": {"a": 4.08, "b": 8.203, "c": 5.783}, "sites": [["Mg", "2a", 0, 0.1315, 0], ["Zn", "2a", 0, 0.6188, 0.004], ["Se", "2a", 0, 0.3832, 0.264], ["Se", "2a", 0, 0.8679, 0.2374]], "relaxed_in": "r²SCAN+rVV10", "starting_structure": "a calculated one from the Alexandria database"}, "values": {"powder_d_pm_per_V": 8.54, "largest_d_with_pump_and_harmonic_polarised_alike_pm_per_V": 12.5, "light_polarised_for_that_d": "along [201]", "d_pm_per_V": {"d31": -10.8, "d32": 9.33, "d33": -0.49}, "refractive_indices_for_light_polarised": {"along a": 2.295, "along b": 2.266, "along c": 2.275}, "miller_ratio_pm_per_V": 0.116}, "ground_state": {"method": "r²SCAN+rVV10", "program": "dft", "energy_above_hull_meV_per_atom": 25, "magnetic_order": "none"}, "run_times": {"this_property": ["r²SCAN DFPT Raman tensors and χ⁽²⁾ with their ground state (8 atoms, 72 k-points, 648-point k-mesh for the density and further k-points of its own for the field's response): 5.8 min on 16 vCPUs (AMD EPYC)."]}}